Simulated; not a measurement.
{"material": "amorphous Si₇₁K₂₉ oxide", "nominal_atomic_percent": {"K": 11.31, "O": 61.01, "Si": 27.68}, "how_its_cells_were_made": "The learned potential PET-MAD-S 1.6 cooled 6 melts of about 100 atoms (starting temperature 3500 to 4400 K) at 77 to 96 K/ps, with its pressure corrected to DFT's, to 45% of their starting temperature, and then to 300 K in a few ps. VASP, in r²SCAN+rVV10 without spin, then relaxed each glass's atoms and volume at 0 K. Springs kept the hot anions from pairing. So fast a quench leaves more disorder than a real glass has, and the composition may really crystallise or unmix.", "cells": 6, "density": {"method": "The volume that VASP's r²SCAN+rVV10 gave after the learned potential's quench.", "known_error": "It was 4% from the measured density (root mean square) in 45 oxide glasses and dense films.", "g_per_cm3": 2.24}, "thermal_conductivity": {"method": "Calculated by the harmonic theory of Allen and Feldman, in r²SCAN+rVV10 without spin, by our plane-wave PAW DFT code. That relaxed each cell's atoms again at its volume, to 0.003 eV/Å, and found its force constants by perturbation theory, at 500 eV and Γ. They were interpolated to 4×4×4 wavevectors, with the long-ranged forces of the Born charges. A mode's diffusivity sums its couplings to the others by the heat flux, and we gave that sum's delta function a Gaussian's standard deviation of 1.3 to 1.4 meV, which is four spacings of the lower half of the modes. The modes have Bose–Einstein statistics, and the structure is frozen at every temperature. Anharmonicity, the long free paths of sound waves, any electrons' heat and a film's interfaces are left out.", "known_error": "It usually reads low, and it failed its check on films. For about 55 bulk oxide glasses at room temperature, it gave a median 0.8 of the measured value, and 0.65 to 1.1 for eight in ten. About a quarter of those were measured as diffusivities, which we multiplied by our own heat capacities. For 19 oxide and nitride films the median was 0.8 too, but that range was 0.5 to 1.6, and it predicted the changes between one laboratory's films no better than assuming none. In–Zn and In–Ga–Zn oxides read 0.45 to 0.75, and no oxide of Hf or Zr could be checked. Other temperatures are nearly unchecked, and the cold values can be much lower still, as Si₃N₄'s was at 100 K.", "numerical_tests": "In tests on three to fourteen oxide cells each, other k-points, a higher cutoff or HSE06 moved the value at 300 K by under 2%. Twice the atoms moved Al₂O₃'s by 2%, and SiO₂'s by −1 ± 8%. VASP's force constants, with our own sum, agreed within 3% in two cells.", "cautions": ["Some of these results are doubtful; see the notes after them."], "at_300_k_w_per_m_k": 0.638, "its_standard_error_over_the_cells": 0.02, "by_cell_at_300_k_w_per_m_k": {"1": 0.66, "2": 0.579, "3": 0.613, "4": 0.682, "5": 0.677, "6": 0.619}, "thermal_diffusivity_at_300_k_mm2_per_s": 0.389, "by_temperature_w_per_m_k": {"100 K": 0.353, "150 K": 0.462, "200 K": 0.538, "250 K": 0.595, "300 K": 0.638, "400 K": 0.7, "500 K": 0.739, "600 K": 0.766}, "notes_on_the_results": {"cautions": ["In cell 3, some interpolated modes away from Γ are imaginary, and are left out."]}}, "minimum_thermal_conductivity": {"method": "Cahill and Pohl's formula, for comparison, with the speeds of sound from Voigt's averages of VASP's r²SCAN+rVV10 elastic constants. For those a learned potential proposed how the ions follow a strain.", "known_error": "For about 75 oxides and nitrides, the value at 300 K was a median 1.0 times the measured one, and 0.7 to 1.6 for eight in ten. Such cells' Young's moduli average about a fifth under the measured ones, so the speeds are probably a tenth low.", "longitudinal_and_transverse_speeds_km_per_s": [4.51, 2.69], "at_300_k_w_per_m_k": 0.79, "at_high_temperature_w_per_m_k": 0.86}, "thermodynamics": {"method": "Our harmonic sums over the same r²SCAN+rVV10 modes of our DFT code, at constant volume.", "known_error": "They weren't checked against measurements. They leave out anharmonicity, expansion, the glass transition and the configurational entropy.", "heat_capacity_j_per_g_k": {"100 K": 0.322, "150 K": 0.457, "200 K": 0.566, "250 K": 0.656, "300 K": 0.731, "400 K": 0.845, "500 K": 0.922, "600 K": 0.974}, "vibrational_entropy_at_300_k_j_per_k_and_mole_of_atoms": 18.1, "zero_point_energy_mev_per_atom": 92.3}, "vibrations": {"method": "Our sums over the same harmonic r²SCAN+rVV10 modes and Allen–Feldman diffusivities of our DFT code, with the cells pooled. A participation ratio is 1 where all atoms share a mode's energy equally.", "known_error": "They weren't checked against measurements. In four cells of various glasses, VASP's wavenumbers agreed within about 5 cm⁻¹ (root mean square). So small a cell describes the lowest band poorly, and overstates a localised mode's participation ratio.", "columns": ["per cent of the modes", "their mean diffusivity in mm²/s", "per cent of the conductivity at 300 K", "their mean participation ratio at Γ", "per cent of the infrared intensity at Γ, by the Born charges of every cell"], "by_wavenumber_per_cm": {"0 to 100": [11.5, 0.583, 26.6, 0.21, 0.8], "100 to 200": [15.1, 0.485, 28.0, 0.32, 1.9], "200 to 300": [11.1, 0.363, 14.3, 0.42, 1.5], "300 to 400": [11.9, 0.331, 12.5, 0.43, 4.1], "400 to 500": [10.5, 0.317, 9.3, 0.44, 9.4], "500 to 600": [4.6, 0.179, 1.9, 0.34, 2.3], "600 to 700": [4.8, 0.254, 2.3, 0.29, 3.2], "700 to 800": [6.4, 0.235, 2.2, 0.28, 6.8], "800 to 900": [4.3, 0.107, 0.6, 0.16, 5.5], "900 to 1000": [4.6, 0.091, 0.3, 0.12, 24.6], "1000 to 1100": [8.4, 0.208, 1.2, 0.23, 26.3], "1100 to 1200": [6.2, 0.258, 0.8, 0.19, 12.7], "1200 to 1300": [0.5, 0.068, 0.0, 0.04, 0.9]}}, "dielectric_response": {"method": "Perturbation theory in r²SCAN+rVV10 by our DFT code, on a shifted 2×2×2 mesh, with the ions' part from the harmonic modes at Γ. One soft mode can dominate that part in a cell, so these are medians over every cell.", "known_error": "These weren't themselves checked against measurements. In 356 oxide cells both constants were a median 2% above those of a method in VASP, whose static constant erred by about 25% against measured oxides. That one was 1.6 to 1.8 times too high for five of nine films with much La or Zr, and only 0.4 to 0.6 of the four highest measured constants, those of Nb₂O₅, SrTa₂O₆, LaLuO₃ and a bismuth borate.", "electronic_dielectric_constant": 2.17, "static_dielectric_constant": 5.59, "mean_born_charges_e": {"K": 1.17, "O": -1.59, "Si": 3.03}}, "run_times": ["r²SCAN+rVV10 relaxation, perturbation theory with a field and Allen–Feldman sums in our DFT code, 6 runs (96 to 102 atoms): 405 to 572 s each on 16 vCPUs (AMD EPYC)."]}